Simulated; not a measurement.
{"formula": "BaZn2Si2O7", "space_group": "Cmcm", "property": "surface energy and band edges", "of": {"face": "(1 1 1)", "termination": "Ba, with 2 O at 0.38 Å beneath it as cut"}, "method": {"name": "r²SCAN on a slab, with HSE06 for the band edges that are marked so", "program": "dft", "known_error": "In our tests on ten faces, ionisation energies were on average 0.4 eV off in HSE06 and 0.8 in r²SCAN, and up to 1.1 and 1.7 too low (MgO), and seven faces' affinities 0.3 and 0.4 eV off on average, and up to 0.9 and 1.2; the surface energy is untested."}, "notes": ["The band edges are the crystal's own, and leave out the face's states in the gap.", "The cut parts a slightly buckled plane of atoms, and a face that ends in the whole plane can have very different values.", "The slab is bare and stoichiometric. A learned potential (PET-OMat) chose its cut and starting positions, from which r²SCAN relaxed it, with its middle held. A reconstruction may have been missed.", "The remaining notes are on the crystal's structure and ground state.", "The gap in r²SCAN is typically 20 to 30% too narrow, by our tests."], "structure": {"cell": {"a": 12.962, "b": 7.843, "c": 6.621}, "sites": [["Ba", "4c", 0, 0.2331, 0.25], ["Zn", "8e", 0.2747, 0, 0], ["Si", "8g", 0.1188, 0.796, 0.25], ["O", "4c", 0, 0.8807, 0.25], ["O", "8g", 0.1928, 0.9662, 0.25], ["O", "16h", 0.1318, 0.3104, 0.5444]], "relaxed_in": "r²SCAN", "starting_structure": "a calculated one from the Materials Project", "slab": {"atoms": 120, "thickness_A": 23.6, "surface_cell": {"a": 7.57, "b": 10.06, "gamma": 69.5}}}, "values": {"surface_energy_J_per_m2": 0.82, "ionisation_energy_eV": 5.76, "electron_affinity_eV": 1.73, "ionisation_energy_hse06_eV": 6.63, "electron_affinity_hse06_eV": 1.35, "gap_at_face_eV": 3.89, "filled_surface_states_above_valence_top_eV": 0.14, "tensile_surface_stress_averaged_over_directions_N_per_m": -0.2, "outer_atoms_move_out_from_slab_middle_A": {"Ba": -0.13}}, "ground_state": {"method": "r²SCAN", "program": "dft", "energy_above_hull_meV_per_atom": 0, "magnetic_order": "none"}, "notes_on_the_results": {"notes": ["The cut breaks 5.6 Ba–O (2.66 Å) and 5.6 Zn–O (1.94 to 1.98 Å) bonds per nm², for the two new faces together."]}, "run_times": {"this_property": ["The learned potential PET-OMat, first guess at the structure, which DFT may not use (24 atoms): 14 s on 4 vCPUs (AMD EPYC).", "The learned potential PET-OMat, screening and relaxations of candidate slabs, 3 runs (at most 128 atoms): from 2.4 min (1 face) to 14 min (13 faces) on 16 vCPUs, summing to 21 min.", "r²SCAN relaxation in a fixed cell, 6 runs (cell with vacuum): from 31 s (48 atoms, 9 k-points, 6 steps) to 2.6 min (144 atoms, 6 k-points, 7 steps) on 16 vCPUs (Intel Xeon), summing to 8.3 min.", "r²SCAN single point, 9 runs: from 15 s (96 atoms, 2 k-points, cell with vacuum) to 88 s (144 atoms, 6 k-points, cell with vacuum) on 16 vCPUs (Intel Xeon), summing to 6.5 min.", "r²SCAN single point, 3 runs: from 30 s (24 atoms, 36 k-points) to 49 s (48 atoms, 4 k-points, cell with vacuum) on 4 vCPUs (Intel Xeon), summing to 1.8 min.", "r²SCAN single point with band energies, 3 runs (cell with vacuum): from 77 s (120 atoms, 6 k-points, bands at 17 k-points) to 4.6 min (144 atoms, 6 k-points, bands at 14 k-points) on 16 vCPUs, summing to 8.0 min.", "r²SCAN single point with band energies, 2 runs (24 atoms, bands at 1 k-point): 15 s (3×3×3 k-mesh) and 16 s (36 k-points) on 4 vCPUs (Intel Xeon).", "HSE06 single point with band energies (24 atoms, 3×3×3 k-mesh, bands at 1 k-point): 19 s on 16 vCPUs (Intel Xeon).", "HSE06 single point, 3 runs (cell with vacuum): from 59 s (48 atoms, 4 k-points) to 2.3 min (72 atoms, 4 k-points) on 16 vCPUs (Intel Xeon), summing to 5.1 min.", "Together these used 13 vCPU-hours.", "These runs were for 3 cuts of its faces together."]}}